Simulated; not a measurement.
{"formula": "ZrS3", "space_group": "P2_1/m", "property": "point defect", "of": {"defect": "interstitial H"}, "method": {"name": "HSE06 supercell at one k-point, with the atoms held where r²SCAN+rVV10 left them after a search in PBEsol, and corrected for its size", "program": "VASP 6.6.1, with our DFT code for the band gap and the permittivities, and pydefect 0.10.1 for the correction", "known_error": "Hydrogen's levels were 0.09 eV from measured ones on average in eight semiconductors."}, "notes": ["Charges from +1 to −1 were calculated, in a supercell of 48 atoms whose images lie 9.8 Å apart. There, at one mean-value k-point, away from Γ, VASP relaxed 13 defect structures with PBEsol, and then, with r²SCAN+rVV10, the best at each charge that the defect held. A relaxation stops, often at its first step in the second functional, once it is predicted to gain under 4 meV more in the first or 8 meV in the second, and that gain is counted. One that runs out of steps may have up to 50 meV left. The size correction (after Kumagai and Oba) uses a static permittivity of 6.0 to 15.4 by axis.", "Only its likeliest places were calculated, so a lower one may have been missed. Only the nearest neighbours are listed, so longer bonds may be left out.", "The remaining notes are on the crystal's structure and ground state.", "The gap in r²SCAN+rVV10 is typically 20 to 30% too narrow, by our tests."], "structure": {"cell": {"a": 5.147, "b": 3.637, "c": 9.014, "beta": 97.38}, "sites": [["Zr", "2e", 0.2153, 0.25, 0.3453], ["S", "2e", 0.0274, 0.25, 0.8285], ["S", "2e", 0.626, 0.25, 0.8317], ["S", "2e", 0.7375, 0.25, 0.4456]], "relaxed_in": "r²SCAN+rVV10", "starting_structure": "a calculated one from the Materials Project"}, "values": {"host_band_gap_eV": 1.98, "stable_charges": [1, -1], "transition_levels": [{"charges": "+1/-1", "above_valence_band_eV": 1.23, "below_conduction_band_eV": 0.75}]}, "ground_state": {"method": "r²SCAN+rVV10", "program": "our DFT code", "energy_above_hull_meV_per_atom": 0, "magnetic_order": "none"}, "notes_on_the_results": {"notes": ["VASP then ran HSE06 on three of the defect's structures and on the perfect cell, with the atoms held. Those are the states that were stable in r²SCAN or might become so, and the hybrid hasn't tested any other charge. The valence-band top is the perfect cell's highest level, moved by r²SCAN's step from its k-point to the true top, and the gap of 2.0 eV is HSE06's by our DFT code.", "As the Fermi level rises through the gap, the defect's charge goes from +1 to −1. (+1/−1) lies 1.23 eV above the valence-band top and 0.75 eV below the conduction-band bottom. It takes more than one electron at once (negative U), and there the charge 0 lies 0.63 eV higher by a hydrogen-like estimate.", "Counting from the valence-band top, the study from r²SCAN+rVV10's energies, in the same gap, has (+1/−1) at 1.11 eV.", "At a charge of +1, it has 1 S at 1.40 Å. At a charge of −1, it has 2 S at 1.54 Å."]}, "run_times": {"this_property": ["Our DFT code, r²SCAN single point, 2 runs (8 atoms): 8 s (60 k-points) and 21 s (210 k-points) on 4 vCPUs (Intel Xeon).", "Our DFT code, r²SCAN single point with band energies, 4 runs (8 atoms): from 9 s (60 k-points, bands at 125 k-points) to 20 s (120 k-points, bands at 4 k-points) on 4 vCPUs (Intel Xeon), summing to 58 s.", "Our DFT code, HSE06 single point with band energies (8 atoms, 96 k-points, bands at 3 k-points): 46 s on 16 vCPUs (AMD EPYC).", "Our DFT code, r²SCAN DFPT Γ-point phonons, permittivity and Born charges with their ground state (8 atoms, 96 k-points, 96-point k-mesh for the density and further k-points of its own for the field's response): 16 s on 16 vCPUs (AMD EPYC).", "pydefect, finite-size charge corrections, 15 runs: 2 to 3 s each on 4 vCPUs (AMD EPYC), summing to 35 s.", "Its runs, timed or not, include those on the perfect crystal, and the semilocal search for the defect's structures."]}}